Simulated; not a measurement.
{"formula": "PrB6", "space_group": "Pm-3m", "property": "relaxed structure and ground state", "method": {"name": "revPBE+D3", "program": "our DFT code", "in_general": "The crystal is relaxed with density functional theory in our DFT code, a plane-wave PAW code, using revPBE+D3, with spin. That is revPBE, a GGA functional, with the D3(BJ) correction for dispersion forces. DFT starts from a learned potential's guess (PET-MAD or PET-OMat) where that lies near the starting structure, and from the starting structure too where the guess goes far. A few collinear magnetic orders are tried wherever a moment survives, and the relaxation keeps the starting symmetry unless such an order lowers it. All this is at 0 K, for perfectly ordered crystals, without zero-point energy, spin–orbit coupling or a Hubbard U.", "caveats": ["Holding 4f in the core can leave false steps in formation energy against La and Lu, which keep it in the valence. We haven't measured them in revPBE+D3. A frozen 4f shell overstates the lanthanides' contraction. In our r²SCAN tests against measured cells, insulators' volumes were typically 2% too large with Pr or Nd and 1 to 2% too small with Dy to Tm, against 0.5% too large with Y, La or Lu.", "Our PAW files hold the 4f electrons of Pr in the core, as those of a trivalent ion, so its 4f moments and levels are left out unless a method treats that shell by name."]}, "notes": ["Pr is calculated as trivalent, with its 4f electrons held in the core, so their moment and levels are left out. Its PAW file is pslibrary's, regenerated by Quantum ESPRESSO 7.5's atomic code with an added f projector that was set by agreement with VASP.", "Holding 4f in the core can leave false steps in formation energy against La and Lu, which keep it in the valence. We haven't measured them in revPBE+D3. A frozen 4f shell overstates the lanthanides' contraction. In our r²SCAN tests against measured cells, insulators' volumes were typically 2% too large with Pr or Nd and 1 to 2% too small with Dy to Tm, against 0.5% too large with Y, La or Lu."], "structure": {"cell": {"a": 4.108}, "sites": [["Pr", "1a", 0, 0, 0], ["B", "6f", 0.1992, 0.5, 0.5]], "relaxed_in": "revPBE+D3", "starting_structure": "a measured one from the Crystallography Open Database", "before_relaxation": {"space_group": "Pm-3m", "cell": {"a": 4.121}, "sites": [["Pr", "1a", 0, 0, 0], ["B", "6f", 0.207, 0.5, 0.5]]}}, "values": {"volume_Å3_per_atom": 9.91, "density_g_per_cm3": 4.93, "formation_energy_eV_per_atom": -0.502, "band_gap_eV": 0.0, "magnetic_order_without_4f_moments": "none"}, "measured": ["Measured at an unlisted temperature: a = 4.121 Å (Wyckoff, The Structure of Crystals, supplement to the second edition, 1935; COD 5910067). Cells that old were often given in kX units, and so may be 0.2% too short. The relaxed volume is 0.9% smaller. In the measured cell, the relaxed fractional coordinates put every atom within 0.04 Å of its measured place."], "notes_on_the_results": {"notes": ["Relaxed PrB₆: space group Pm-3m, 7 atoms in the primitive cell, 9.91 Å³ per atom, 4.93 g/cm³", "Neighbours: Pr has 24 B at 3.02 Å. B has 5 B (1 at 1.64 and 4 at 1.75 Å) and 4 Pr at 3.02 Å.", "Formation energy: −0.502 eV per atom, from double hcp Pr (space group P6_3/mmc) and α-rhombohedral B (space group R-3m).", "Magnetism: no moments survive from a start with parallel spins. Pr's 4f moment is left out, since its 4f electrons are held in the core.", "Band gap (revPBE+D3): none, so it is a metal. The density of states at the Fermi level, averaged over about 0.1 eV, is 0.10 per eV per atom."]}, "run_times": {"this_calculation": ["Our DFT code, revPBE+D3 single point, 4 runs (7 atoms): from 2 s (128 k-points, spin-polarised) to 2 s (500 k-points, light settings) on 4 vCPUs (AMD EPYC), summing to 8 s.", "Our DFT code, revPBE+D3 relaxation (7 atoms, 9×9×9 k-mesh, 4 steps): 5 s on 4 vCPUs (AMD EPYC).", "Our DFT code, revPBE+D3 single point with band energies (7 atoms, 686 k-points, bands at 118 k-points): 4 s on 4 vCPUs (Intel Xeon).", "s-dftd3, D3 dispersion energies at several volumes (7 atoms): 1 s on 4 vCPUs (AMD EPYC).", "Together these used 72 vCPU-seconds."]}}